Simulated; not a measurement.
{"title": "Br* + H* → HBr(g), at an adatom and the nearest rest atom (Ge–Br and Ge–H) on Ge(111)-2×2 with adatoms", "sort": "recombinative desorption", "process": "epitaxy on Ge from the vapour, or its doping, pretreatment or contamination", "equation": "Br* + H* → HBr(g)", "surface": "Ge(111)-2×2 with adatoms: one adatom over a second-layer atom (the T4 site) and one rest atom in each 2×2 unit, as a model of the clean face's larger reconstruction. It is clean but for the reacting site. The site is an adatom and the nearest rest atom (Ge and Ge), of which the first bears Br and the second H. In the equation, * marks a group on the surface.", "series": [{"series": "recombinative desorption, as the reaction changes (crystal: Ge; face: (111)-2×2 with adatoms; cover of the other sites: none; site: an adatom and the nearest rest atom)", "what_changes": "the reaction", "here": "Br* + H* → HBr(g), at an adatom and the nearest rest atom (Ge–Br and Ge–H)"}, {"series": "recombinative desorption, as the crystal changes (reaction: Br* + H* → HBr(g); face: (111)-2×2 with adatoms; cover of the other sites: none; site: an adatom and the nearest rest atom)", "what_changes": "the crystal", "here": "Ge, at an adatom and the nearest rest atom (Ge–Br and Ge–H)"}, {"series": "recombinative desorption, as the face changes (reaction: Br* + H* → HBr(g); crystal: Ge; cover of the other sites: none)", "what_changes": "the face", "here": "(111)-2×2 with adatoms, at an adatom and the nearest rest atom (Ge–Br and Ge–H)"}, {"series": "recombinative desorption, as the site's atoms change (reaction: Br* + H* → HBr(g); crystal: Ge; face: (111)-2×2 with adatoms; cover of the other sites: none; site: an adatom and the nearest rest atom)", "what_changes": "the site's atoms", "here": "at an adatom and the nearest rest atom (Ge–Br and Ge–H)"}], "method": {"slab": "The slab has 8 atomic layers, and was built at the bulk's r²SCAN+rVV10 lattice constants. Its lowest two layers are held, as is the underside's ending of H. The top's reconstruction and cover were chosen, and weren't tested against others. For this record DFT relaxed all but the 36 held atoms of the slab's 113 (Ge₉₉H₁₃Br), in a periodic cell of 13.86 by 13.86 Å at 60° (1.66 nm²) that is 30 Å high.", "dft": "Plane-wave PAW DFT in our DFT code, with a cutoff of 510 eV (around which the plane waves fade out), a 2×2 mesh of k-points shifted from Γ by 0.5 and 0.5 of a step, Gaussian smearing of 0.02 eV and a dipole correction. Each gas is one molecule in a box, at the same cutoff. Structures were converged on r²SCAN+rVV10's own forces, to 0.03 eV/Å unless a doubt says otherwise, by our optimiser, in which a learned potential only chooses the next point. Each energy is then a single point with a search for lower electronic states, magnetic ones included. The values in HSE06-D3(BJ), rev-vdW-DF2 and RPBE are such single points on r²SCAN+rVV10's structures, and not those methods' own minima or saddles. RPBE has no dispersion term, so can put a state that dispersion binds, as it does a large adsorbed molecule, far too high.", "search": "Paths were searched with the potential PET-MAD (PET-MAD-S 1.6, learned from r²SCAN without spin), with D3(BJ) added. From 2 choices of reacting atoms it relaxed 96 poses with the bonds half made, tried to climb from 3 of them to saddles, and drove the bonds from 10 other starts, and found 11 paths, repeats included. 2 of the lowest paths were then tried in DFT. The record gives one that runs downhill from the gas if there is one, and otherwise the lowest, preferring those without side reactions. A lower path, or another reaction altogether, may exist.", "zero_point_terms": "They are harmonic, from the vibrations of 13 atoms at and around the reacting bonds, with all the others held. Each is for r²SCAN+rVV10's own states, and needn't suit a method whose value is between others."}, "known_errors": ["This sort of step missed our check against measurements. Against 6 measured barriers to the desorption of H₂ from Si, Ge and diamond, and of HCl and HBr from Ge, with zero-point terms added and the lowest of our mechanisms for each, r²SCAN+rVV10 was off by 0.33 eV on average (15% of their mean size), and too high in 4. On the same structures the error was 0.34 eV (15%) in HSE06-D3(BJ), 0.43 eV (19%) in rev-vdW-DF2, 0.49 eV (21%) in RPBE. Of 8 differences over 0.3 eV between those cases, r²SCAN+rVV10 had the right sign in 8, and was off by 0.63 eV (39%) on average. Most of the references rest on desorption peaks with an assumed prefactor, and are uncertain by about 15%. The largest misses, on diamond, are each for one mechanism. ", "In 94 random steps of this kind, a second search with two to four times the tries found a path more than 0.1 eV lower, or one with no barrier, in 6, where barriers averaged 1.0 eV. Six slower ones hadn't ended, and neither search can find a mechanism that wasn't among its routes.", "On our structures, mostly of non-metals, VASP's single points repeated 133 of r²SCAN+rVV10's barriers to 0.008 eV on average (1% of their mean size), and 159 reaction energies to 0.012 eV (1%). A finer k-mesh moved such values by under 0.01 eV on average (under 1%), and by 0.17 eV at most.", "Energies are electronic ones, extrapolated to no smearing, with no zero-point, thermal or entropy terms and no spin–orbit coupling. They hold for this slab and coverage, and the slab's size wasn't varied for this case."], "reacting_bonds": {"site_and_mechanism": "the two groups join and leave", "bonds_to_form": ["Br113–H112"], "bonds_to_break": ["Ge3–H112"], "bonds_free_to_break_or_stay": ["Ge110–Br113", "Ge110–Ge4"]}, "outcome": "No saddle was found. The atoms were dragged into the product's bonding, and fell out of it when they were let go. So as far as it was followed, the step needs only the rise to the products apart. The rest of the way to the gas wasn't calculated.", "values": [{"quantity": "rise with no saddle", "definition": "The energy of the products apart less that of the surface before the step. r²SCAN+rVV10 found no saddle on the way. The other methods didn't test for one.", "eV": {"r²SCAN+rVV10": 1.64, "HSE06-D3(BJ)": 1.71, "rev-vdW-DF2": 1.32, "RPBE": 1.15}, "agreement": "The slab's 3 methods with dispersion span 0.39 eV, or 24% of r²SCAN+rVV10's value.", "zero_point_term_to_add_eV": {"r²SCAN+rVV10": -0.07}}, {"quantity": "reaction energy", "definition": "The energy of the products apart less that of the surface before the step. It's negative where the step releases energy. The surface after is the lowest of 2 relaxed forms.", "eV": {"r²SCAN+rVV10": 1.64, "HSE06-D3(BJ)": 1.71, "rev-vdW-DF2": 1.32, "RPBE": 1.15}, "agreement": "The slab's 3 methods with dispersion agree on the sign, and span 0.39 eV, or 24% of r²SCAN+rVV10's value. RPBE, without dispersion, has the same sign as r²SCAN+rVV10.", "zero_point_term_to_add_eV": {"r²SCAN+rVV10": -0.07}}], "states": {"about": "All of these are r²SCAN+rVV10's, unless a key names another method. An atom's number is its place in the cell, and a bonded neighbour is any atom within about 1.3 times the sum of the covalent radii, which at a saddle can be a mere contact. Energies count from the surface before the step, with any arriving gas far away. Stiff vibrations are the harmonic ones above 1300 cm⁻¹, of the atoms around the reacting bonds alone. Bader's charges are left out where their basins were doubtful, and on a slab with covalent bonds between like atoms, where their signs can mislead. Löwdin's are on another scale, and are too positive by the electrons that their orbitals miss, as their mean shows. A slab's gap and edges are those of the whole thin slab at its k-points, surface states and underside included, so they aren't the material's own. Those points omit Γ, so they can overstate even the slab's gap, and serve only to compare states. Where a molecule has no bound empty level, its LUMO is a state of its box. The dipole is the whole cell's, and is positive where its positive end is on top.", "in_order": [{"state": "the surface before the step", "is": "a minimum", "energy_eV": 0.0, "lengths_Å": {"Br113–H112": 5.16, "Ge3–H112": 1.54, "Ge110–Br113": 2.35, "Ge110–Ge4": 2.62}, "stiff_vibrations_per_cm": [2054], "bonded_neighbours_Å": {"Ge3": "H112 1.54, Ge15 2.43, Ge14 2.43, Ge17 2.43", "Ge4": "Ge16 2.47, Ge13 2.51, Ge18 2.51, Ge110 2.62", "Ge110": "Br113 2.35, Ge2 2.62, Ge6 2.62, Ge4 2.62, Ge16 2.85", "H112": "Ge3 1.54", "Br113": "Ge110 2.35"}, "loewdin_charges_e": {"Ge3": 0.1, "Ge4": 0.0, "Ge110": 0.25, "H112": -0.01, "Br113": -0.2, "mean of all atoms": 0.03}, "gap_eV": {"r²SCAN+rVV10": 0.54, "HSE06-D3(BJ)": 0.81}, "band_edges_from_the_vacuum_eV": {"r²SCAN+rVV10": {"highest_filled": -5.13, "lowest_empty": -4.59}, "HSE06-D3(BJ)": {"highest_filled": -5.23, "lowest_empty": -4.43}}, "dipole_e_Å": -0.53}, {"state": "the path's start", "is": "a minimum", "energy_eV": 0.0, "lengths_Å": {"Br113–H112": 5.15, "Ge3–H112": 1.54, "Ge110–Br113": 2.35, "Ge110–Ge4": 2.63}}, {"state": "the path's end", "is": "no minimum, but the point to which the atoms were dragged", "energy_eV": 1.45, "lengths_Å": {"Br113–H112": 1.43, "Ge3–H112": 3.08, "Ge110–Br113": 4.29, "Ge110–Ge4": 2.64}}, {"state": "the surface after the step", "is": "a minimum", "lengths_Å": {"Ge110–Ge4": 2.63}, "bonded_neighbours_Å": {"Ge3": "Ge14 2.48, Ge15 2.48, Ge17 2.48", "Ge4": "Ge16 2.49, Ge13 2.50, Ge18 2.50, Ge110 2.63", "Ge110": "Ge16 2.59, Ge2 2.63, Ge4 2.63, Ge6 2.63"}, "loewdin_charges_e": {"Ge3": -0.09, "Ge4": 0.03, "Ge110": 0.11, "mean of all atoms": 0.03}, "gap_eV": {"r²SCAN+rVV10": 0.6, "HSE06-D3(BJ)": 0.87}, "band_edges_from_the_vacuum_eV": {"r²SCAN+rVV10": {"highest_filled": -4.81, "lowest_empty": -4.21}, "HSE06-D3(BJ)": {"highest_filled": -4.88, "lowest_empty": -4.01}}, "dipole_e_Å": -0.27}, {"state": "the leaving gas", "is": "a molecule of HBr", "lengths_Å": {"Br113–H112": 1.42}, "stiff_vibrations_per_cm": [2636], "bonded_neighbours_Å": {"H112": "Br113 1.42", "Br113": "H112 1.42"}, "loewdin_charges_e": {"H112": 0.22, "Br113": -0.14, "mean of all atoms": 0.04}, "homo_lumo_gap_eV": {"r²SCAN+rVV10": 6.8, "HSE06-D3(BJ)": 7.32}}]}, "structures": {"about": "Positions in Å of the reacting groups and the atoms that hold them, with the vacuum along +z. The slab is periodic in its plane, so two bonded atoms may be printed a cell apart. The minima and saddles are r²SCAN+rVV10's.", "the path's start": "Ge2 9.38 0.17 18.11; Ge3 5.77 2.00 18.21; Ge4 12.51 2.00 18.10; Ge6 9.37 3.84 18.11; Ge13 13.73 -0.12 17.53; Ge14 6.96 0.01 17.47; Ge15 3.47 2.01 17.45; Ge16 10.40 2.01 16.82; Ge17 6.95 3.99 17.47; Ge18 13.73 4.12 17.53; Ge110 10.40 2.01 19.67; H112 5.76 2.00 19.75; Br113 10.38 2.01 22.03", "the surface after the step": "Ge2 9.29 0.10 18.03; Ge3 5.77 2.00 18.76; Ge4 12.59 2.01 18.03; Ge6 9.29 3.92 18.03; Ge13 13.77 -0.14 17.50; Ge14 6.84 0.15 17.50; Ge15 3.63 2.01 17.50; Ge16 10.38 2.02 16.87; Ge17 6.84 3.86 17.50; Ge18 13.77 4.15 17.50; Ge110 10.39 2.00 19.46"}, "run_times": ["relaxations with the learned potential PET-MAD and D3(BJ) (113 atoms): 43 s on 8 vCPUs (AMD EPYC).", "search for the step's paths with the learned potential PET-MAD and D3(BJ) (113 atoms): 1,487 s on 16 vCPUs (AMD EPYC).", "r²SCAN+rVV10 relaxation in our DFT code, with the learned potential PET-MAD choosing the steps, 3 runs (111 to 113 atoms): 150 to 499 s each on 16 vCPUs (AMD EPYC, Intel Xeon).", "r²SCAN+rVV10 single point in our DFT code, with a search for lower electronic states, 4 runs (111 to 113 atoms): 881 to 1,758 s each on 16 vCPUs (Intel Xeon).", "r²SCAN+rVV10 search for saddles and their ends in our DFT code, with the learned potential PET-MAD choosing the steps (113 atoms): 23,782 s on 32 vCPUs (Intel Xeon).", "r²SCAN+rVV10 single point in our DFT code, with a search for lower electronic states, 2 runs (113 atoms): 220 to 817 s each on 32 vCPUs (AMD EPYC, Intel Xeon).", "r²SCAN+rVV10 relaxation of a molecule in our DFT code, with the learned potential PET-MAD choosing the steps (2 atoms): 44 s on 8 vCPUs (Intel Xeon).", "r²SCAN+rVV10 single point of a molecule in our DFT code, with a search for lower electronic states (2 atoms): 44 s on 8 vCPUs (Intel Xeon).", "rev-vdW-DF2 single point of a molecule in our DFT code, with a search for lower electronic states (2 atoms): 8 s on 8 vCPUs (AMD EPYC).", "RPBE single point of a molecule in our DFT code, with a search for lower electronic states (2 atoms): 19 s on 8 vCPUs (Intel Xeon).", "HSE06-D3(BJ) single point of a molecule in our DFT code, with a search for lower electronic states (2 atoms): 36 s on 8 vCPUs (Intel Xeon).", "rev-vdW-DF2 single point in our DFT code, with a search for lower electronic states, 2 runs (111 to 113 atoms): 297 to 300 s each on 16 vCPUs (AMD EPYC).", "RPBE single point in our DFT code, with a search for lower electronic states, 2 runs (111 to 113 atoms): 285 to 301 s each on 16 vCPUs (AMD EPYC).", "HSE06-D3(BJ) single point in our DFT code, with a search for lower electronic states, 2 runs (111 to 113 atoms): 36 to 37 s each on one H100.", "r²SCAN+rVV10 force constants by finite differences in our DFT code, 2 runs (111 to 113 atoms): 1,739 to 2,323 s each on 16 vCPUs (AMD EPYC, Intel Xeon).", "r²SCAN+rVV10 force constants by finite differences in our DFT code (2 atoms): 68 s on 8 vCPUs (Intel Xeon)."]}